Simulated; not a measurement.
{"formula": "Nb5Mo4Al", "space_group": "P4/mmm", "property": "orbital make-up of the electronic states", "method": {"name": "r²SCAN, with Löwdin's projections of the states", "program": "our DFT code", "known_error": "In our tests on 61 crystals, our DFT code and VASP agreed within 0.05 eV on a centre and 1 point on a share nine times in ten, but another choice of orbitals often changes a share by 10 to 60% of itself, and typically moves a centre by 0.1 eV, or by 0.3 for an early metal's d and 0.7 for a metal's p."}, "notes": ["Our DFT code projects the states on free atoms' orbitals, made orthogonal by Löwdin's method, and our own script averages over energy, so counts and shares are approximate.", "A shell's centre is the mean energy of the middle 80% of its filled states, over all its element's atoms, and its marks are the means around their 10% and 90% points. Its count includes its share of the bonds, so a formally empty shell has one too.", "Energies are from the Fermi level, and states are counted down to −17 eV. A shell may have gaps between its marks, so its centre is a mean and needn't be a level. Weight in a distant band can pull a mark far out, and the centre too.", "Densities of states are of both spins, and are converged to about 5%, except beside narrow peaks and in dips. Those at the Fermi level are averaged over about 0.1 eV, so beside a steep edge they take in its tail.", "The rest of the states lies in shells that aren't named, such as most elements' outer s, or in no orbital, as between the atoms. Most metals' empty p shells aren't projected on, so their neighbours' counts and shares take in part of that weight."], "values": {"filled_shells": {"Nb 4d": {"electrons_per_atom": 4.2, "centre_eV": -2.24, "lower_mark_eV": -4.0, "upper_mark_eV": -0.7}, "Mo 4d": {"electrons_per_atom": 5.2, "centre_eV": -2.09, "lower_mark_eV": -3.8, "upper_mark_eV": -0.6}, "Al 3p": {"electrons_per_atom": 2.2, "centre_eV": -2.97, "lower_mark_eV": -5.8, "upper_mark_eV": -0.8}}, "states_at_the_fermi_level_per_eV_per_atom": 0.48, "mean_states_per_eV_per_atom_in_ranges_from_the_fermi_level": {"−1.5 to 0 eV": 1.05, "−0.3 to 0 eV": 0.52, "0 to 0.3 eV": 0.59, "0 to 1.5 eV": 0.59}, "shares_at_the_fermi_level_percent": {"Mo 4d": 41, "Nb 4d": 40, "Al 3p": 3, "the rest": 16}, "states_at_the_fermi_level_per_eV_per_atom_of_its_element": {"Nb 4d": 0.38, "Mo 4d": 0.49, "Al 3p": 0.15}}, "structure": {"cell": {"a": 3.263, "c": 15.72}, "sites": [["Nb", "1a", 0, 0, 0], ["Nb", "2g", 0, 0, 0.2018], ["Nb", "2g", 0, 0, 0.3998], ["Mo", "2h", 0.5, 0.5, 0.102], ["Mo", "2h", 0.5, 0.5, 0.3066], ["Al", "1d", 0.5, 0.5, 0.5]], "relaxed_in": "r²SCAN", "starting_structure": "a calculated one from the Alexandria database"}, "ground_state": {"method": "r²SCAN", "program": "our DFT code", "energy_above_hull_meV_per_atom": 36, "magnetic_order": "none"}, "notes_on_the_results": {"notes": ["Within 1.5 eV of the Fermi level the density of states, per eV and atom and averaged over about 0.1 eV, is highest (1.42) at −0.95 eV. Within 1.5 eV of the Fermi level it is lowest (0.45) at +0.70 eV."]}, "run_times": {"this_property": ["Our DFT code, r²SCAN single point with density of states (10 atoms, 363 k-points, 2,000-point k-mesh for the density of states): 16 s on 16 vCPUs (AMD EPYC)."]}}